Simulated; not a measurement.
{"material": "amorphous Si₀.₆Ge₀.₄O₁.₄₅N₀.₃₆ on GaN", "family": "amorphous insulators on GaN and silicon carbide", "design": {"channel": "GaN", "host": "Si", "guest": "Ge", "share": 0.4, "nitrogen": 0.2}, "what": "one periodic stack of amorphous Si₀.₆Ge₀.₄O₁.₄₅N₀.₃₆ and GaN(0001), with two interfaces", "formula": "Ga120Ge18H18N138O72Si27", "method": "Quenched from the melt with the learned potential PET-MAD, and partly relaxed in r²SCAN with the channel's inner planes held. The barriers use this stack's line-up, HSE06 edges for the channel, and dielectric-dependent PBE0 edges for the vibrating glass. The channel is two mirrored halves, whose backs are capped with hydrogen and face each other across a gap.", "check_against_measurements": {"summary": "Barriers for holes were compared with 18 photoemission values from three groups, mostly of simple oxides on GaN. A change of insulator within one group's values was 0.63 eV off, against 1.03 eV for predicting no change, but among the metal oxides alone it was hardly better than predicting no change. Barriers for electrons failed the same check (1.6 eV off, no better than no change), and oxynitrides, the interface's own dipole and the other properties are unchecked.", "properties": {"barrier for holes": {"bar": "missed, with an error in a change of 0.63 eV, where 0.5 was allowed and predicting no change gives 1.03", "least_change_taken_as_resolved": "0.65 eV"}}, "failed": {"barrier for electrons": "an error in a change of 1.63 eV, against a bar of 0.50 and 1.60 for predicting no change"}}, "known_limit": "Against 12 measured cases on GaN and SiC, ten of this method's conduction edges were within about 0.8 eV, as often high as low. MgO's was about 3 eV too low, and that of an oxide of Al and Ti 1.5 eV too high. So a change in the barrier for electrons between insulators was no better than predicting none.", "caveats": ["By our own rule, a cell is partly crystallised if its cations' strongest Bragg peak is over half a perfect crystal's. Glassy ones have 0.15 to 0.4 of it, and some lie between.", "The hybrid's gaps of these glasses can miss those of real films by about 2 eV either way. Silica's is 9.9 eV against a measured 8.9 (Afanas'ev and Stesmans, 2000), and MgO's barriers on GaN are 2.3 eV for holes and 0.1 for electrons, against a measured 1.2 and 2.8 (Supardan and colleagues, 2019)."], "against_photoemission": "This very pair wasn't compared. In the check's SiO₂ on GaN, the barrier for holes is within 0.1 eV of the median of 2 series of measurements (whose values span 1.2 eV). Nitrogen moves the valence edge, and this design may miss by another amount.", "quench_ps": 13.8, "partly_crystallised": false, "strongest_bragg_peak_of_the_cations": 0.209, "barriers_ev": {"electrons": null, "holes": null}, "r2scan_gap_at_one_k_point_ev": 0.122, "largest_force_left_ev_angstrom": 0.132, "structure_from_learned_potential": {"lattice_angstrom": [[9.567, 5.524, 0.0], [-9.567, 5.524, 0.0], [0.0, 0.0, 48.367]], "sites_fractional": [["Ga", 0.0043, 0.5065, 0.577], ["Ga", 0.1698, 0.8415, 0.5805], ["Ga", 0.9962, 0.9973, 0.5814], ["Ga", 0.1721, 0.3367, 0.5745], ["Ga", 0.3371, 0.6721, 0.5847], ["Ga", 0.3328, 0.1705, 0.5813], ["Ga", 0.5179, 0.5014, 0.5784], ["Ga", 0.6607, 0.8317, 0.5792], ["Ga", 0.4944, 0.0084, 0.5824], ["Ga", 0.6719, 0.3373, 0.5728], ["Ga", 0.8437, 0.6755, 0.5778], ["Ga", 0.8416, 0.1706, 0.5811], ["N", 0.1734, 0.6735, 0.5675], ["N", 0.3341, 0.0085, 0.5662], ["N", 0.1638, 0.1659, 0.5672], ["N", 0.3441, 0.5054, 0.5694], ["N", 0.4949, 0.8412, 0.568], ["N", 0.5012, 0.3299, 0.5651], ["N", 0.6737, 0.6725, 0.5654], ["N", 0.8301, 0.9987, 0.5675], ["N", 0.6711, 0.168, 0.5686], ["N", 0.8349, 0.5037, 0.5644], ["N", 0.0066, 0.8408, 0.5648], ["N", 0.0052, 0.3362, 0.5656], ["Ga", 0.169, 0.6692, 0.527], ["Ga", 0.3332, 0.0008, 0.5266], ["Ga", 0.1658, 0.1642, 0.5263], ["Ga", 0.336, 0.5031, 0.5267], ["Ga", 0.4983, 0.8344, 0.5273], ["Ga", 0.4982, 0.332, 0.525], ["Ga", 0.6684, 0.6683, 0.5257], ["Ga", 0.8334, 0.9991, 0.527], ["Ga", 0.6666, 0.164, 0.5264], ["Ga", 0.8344, 0.5019, 0.5246], ["Ga", 0.0017, 0.8348, 0.5258], ["Ga", 0.9994, 0.3329, 0.5254], ["N", 0.0, 0.5, 0.5132], ["N", 0.1667, 0.8333, 0.5132], ["N", 0.0, 0.0, 0.5132], ["N", 0.1667, 0.3333, 0.5132], ["N", 0.3333, 0.6667, 0.5132], ["N", 0.3333, 0.1667, 0.5132], ["N", 0.5, 0.5, 0.5132], ["N", 0.6667, 0.8333, 0.5132], ["N", 0.5, 0.0, 0.5132], ["N", 0.6667, 0.3333, 0.5132], ["N", 0.8333, 0.6667, 0.5132], ["N", 0.8333, 0.1667, 0.5132], ["Ga", 0.0, 0.5, 0.4727], ["Ga", 0.1667, 0.8333, 0.4727], ["Ga", 0.0, 0.0, 0.4727], ["Ga", 0.1667, 0.3333, 0.4727], ["Ga", 0.3333, 0.6667, 0.4727], ["Ga", 0.3333, 0.1667, 0.4727], ["Ga", 0.5, 0.5, 0.4727], ["Ga", 0.6667, 0.8333, 0.4727], ["Ga", 0.5, 0.0, 0.4727], ["Ga", 0.6667, 0.3333, 0.4727], ["Ga", 0.8333, 0.6667, 0.4727], ["Ga", 0.8333, 0.1667, 0.4727], ["N", 0.1667, 0.6667, 0.4595], ["N", 0.3333, 1.0, 0.4595], ["N", 0.1667, 0.1667, 0.4595], ["N", 0.3333, 0.5, 0.4595], ["N", 0.5, 0.8333, 0.4595], ["N", 0.5, 0.3333, 0.4595], ["N", 0.6667, 0.6667, 0.4595], ["N", 0.8333, 1.0, 0.4595], ["N", 0.6667, 0.1667, 0.4595], ["N", 0.8333, 0.5, 0.4595], ["N", 0.0, 0.8333, 0.4595], ["N", 1.0, 0.3333, 0.4595], ["Ga", 0.1667, 0.6667, 0.419], ["Ga", 0.3333, 1.0, 0.419], ["Ga", 0.1667, 0.1667, 0.419], ["Ga", 0.3333, 0.5, 0.419], ["Ga", 0.5, 0.8333, 0.419], ["Ga", 0.5, 0.3333, 0.419], ["Ga", 0.6667, 0.6667, 0.419], ["Ga", 0.8333, 1.0, 0.419], ["Ga", 0.6667, 0.1667, 0.419], ["Ga", 0.8333, 0.5, 0.419], ["Ga", 0.0, 0.8333, 0.419], ["Ga", 1.0, 0.3333, 0.419], ["N", 0.0, 0.5, 0.4058], ["N", 0.1667, 0.8333, 0.4058], ["N", 0.0, 0.0, 0.4058], ["N", 0.1667, 0.3333, 0.4058], ["N", 0.3333, 0.6667, 0.4058], ["N", 0.3333, 0.1667, 0.4058], ["N", 0.5, 0.5, 0.4058], ["N", 0.6667, 0.8333, 0.4058], ["N", 0.5, 0.0, 0.4058], ["N", 0.6667, 0.3333, 0.4058], ["N", 0.8333, 0.6667, 0.4058], ["N", 0.8333, 0.1667, 0.4058], ["Ga", 0.0, 0.5, 0.3653], ["Ga", 0.1667, 0.8333, 0.3653], ["Ga", 0.0, 0.0, 0.3653], ["Ga", 0.1667, 0.3333, 0.3653], ["Ga", 0.3333, 0.6667, 0.3653], ["Ga", 0.3333, 0.1667, 0.3653], ["Ga", 0.5, 0.5, 0.3653], ["Ga", 0.6667, 0.8333, 0.3653], ["Ga", 0.5, 0.0, 0.3653], ["Ga", 0.6667, 0.3333, 0.3653], ["Ga", 0.8333, 0.6667, 0.3653], ["Ga", 0.8333, 0.1667, 0.3653], ["N", 0.1667, 0.6667, 0.3521], ["N", 0.3333, 1.0, 0.3521], ["N", 0.1667, 0.1667, 0.3521], ["N", 0.3333, 0.5, 0.3521], ["N", 0.5, 0.8333, 0.3521], ["N", 0.5, 0.3333, 0.3521], ["N", 0.6667, 0.6667, 0.3521], ["N", 0.8333, 1.0, 0.3521], ["N", 0.6667, 0.1667, 0.3521], ["N", 0.8333, 0.5, 0.3521], ["N", 0.0, 0.8333, 0.3521], ["N", 1.0, 0.3333, 0.3521], ["H", 0.3333, 1.0, 0.331], ["H", 0.1667, 0.1667, 0.331], ["H", 0.3333, 0.5, 0.331], ["H", 0.5, 0.8333, 0.331], ["H", 0.6667, 0.6667, 0.331], ["H", 0.6667, 0.1667, 0.331], ["H", 0.8333, 0.5, 0.331], ["H", 0.0, 0.8333, 0.331], ["H", 1.0, 0.3333, 0.331], ["Ga", 0.0035, 0.5026, 0.0003], ["Ga", 0.163, 0.8365, 0.9976], ["Ga", 0.001, 0.0019, 0.0004], ["Ga", 0.1675, 0.3355, 0.0002], ["Ga", 0.3417, 0.6657, 0.0015], ["Ga", 0.3413, 0.1768, 0.0039], ["Ga", 0.4887, 0.501, 0.9965], ["Ga", 0.6683, 0.8385, 0.9976], ["Ga", 0.5134, 0.0114, 0.9973], ["Ga", 0.6778, 0.3491, 0.9978], ["Ga", 0.8432, 0.6717, 0.0008], ["Ga", 0.8368, 0.1713, 0.0035], ["N", 0.1739, 0.674, 0.0109], ["N", 0.3382, 0.0039, 0.0101], ["N", 0.1702, 0.1688, 0.013], ["N", 0.3304, 0.4949, 0.0154], ["N", 0.5032, 0.8415, 0.0133], ["N", 0.5076, 0.3423, 0.0128], ["N", 0.6671, 0.6672, 0.0097], ["N", 0.8348, 0.0007, 0.0136], ["N", 0.6717, 0.1789, 0.0134], ["N", 0.84, 0.5049, 0.015], ["N", 0.0069, 0.8413, 0.0146], ["N", 0.0042, 0.3366, 0.0145], ["Ga", 0.1675, 0.6677, 0.0529], ["Ga", 0.3343, 0.9992, 0.0529], ["Ga", 0.1662, 0.1669, 0.0539], ["Ga", 0.3334, 0.4988, 0.0545], ["Ga", 0.5012, 0.8353, 0.0533], ["Ga", 0.5031, 0.3364, 0.0535], ["Ga", 0.6662, 0.6665, 0.0521], ["Ga", 0.8329, 0.9989, 0.0538], ["Ga", 0.6667, 0.1688, 0.0535], ["Ga", 0.8336, 0.4997, 0.0541], ["Ga", 0.0012, 0.8341, 0.0541], ["Ga", 0.0011, 0.3343, 0.0543], ["N", 0.0, 0.5, 0.0669], ["N", 0.1667, 0.8333, 0.0669], ["N", 0.0, 0.0, 0.0669], ["N", 0.1667, 0.3333, 0.0669], ["N", 0.3333, 0.6667, 0.0669], ["N", 0.3333, 0.1667, 0.0669], ["N", 0.5, 0.5, 0.0669], ["N", 0.6667, 0.8333, 0.0669], ["N", 0.5, 0.0, 0.0669], ["N", 0.6667, 0.3333, 0.0669], ["N", 0.8333, 0.6667, 0.0669], ["N", 0.8333, 0.1667, 0.0669], ["Ga", 0.0, 0.5, 0.1074], ["Ga", 0.1667, 0.8333, 0.1074], ["Ga", 0.0, 0.0, 0.1074], ["Ga", 0.1667, 0.3333, 0.1074], ["Ga", 0.3333, 0.6667, 0.1074], ["Ga", 0.3333, 0.1667, 0.1074], ["Ga", 0.5, 0.5, 0.1074], ["Ga", 0.6667, 0.8333, 0.1074], ["Ga", 0.5, 0.0, 0.1074], ["Ga", 0.6667, 0.3333, 0.1074], ["Ga", 0.8333, 0.6667, 0.1074], ["Ga", 0.8333, 0.1667, 0.1074], ["N", 0.1667, 0.6667, 0.1206], ["N", 0.3333, 1.0, 0.1206], ["N", 0.1667, 0.1667, 0.1206], ["N", 0.3333, 0.5, 0.1206], ["N", 0.5, 0.8333, 0.1206], ["N", 0.5, 0.3333, 0.1206], ["N", 0.6667, 0.6667, 0.1206], ["N", 0.8333, 1.0, 0.1206], ["N", 0.6667, 0.1667, 0.1206], ["N", 0.8333, 0.5, 0.1206], ["N", 0.0, 0.8333, 0.1206], ["N", 1.0, 0.3333, 0.1206], ["Ga", 0.1667, 0.6667, 0.1611], ["Ga", 0.3333, 1.0, 0.1611], ["Ga", 0.1667, 0.1667, 0.1611], ["Ga", 0.3333, 0.5, 0.1611], ["Ga", 0.5, 0.8333, 0.1611], ["Ga", 0.5, 0.3333, 0.1611], ["Ga", 0.6667, 0.6667, 0.1611], ["Ga", 0.8333, 1.0, 0.1611], ["Ga", 0.6667, 0.1667, 0.1611], ["Ga", 0.8333, 0.5, 0.1611], ["Ga", 0.0, 0.8333, 0.1611], ["Ga", 1.0, 0.3333, 0.1611], ["N", 0.0, 0.5, 0.1743], ["N", 0.1667, 0.8333, 0.1743], ["N", 0.0, 0.0, 0.1743], ["N", 0.1667, 0.3333, 0.1743], ["N", 0.3333, 0.6667, 0.1743], ["N", 0.3333, 0.1667, 0.1743], ["N", 0.5, 0.5, 0.1743], ["N", 0.6667, 0.8333, 0.1743], ["N", 0.5, 0.0, 0.1743], ["N", 0.6667, 0.3333, 0.1743], ["N", 0.8333, 0.6667, 0.1743], ["N", 0.8333, 0.1667, 0.1743], ["Ga", 0.0, 0.5, 0.2148], ["Ga", 0.1667, 0.8333, 0.2148], ["Ga", 0.0, 0.0, 0.2148], ["Ga", 0.1667, 0.3333, 0.2148], ["Ga", 0.3333, 0.6667, 0.2148], ["Ga", 0.3333, 0.1667, 0.2148], ["Ga", 0.5, 0.5, 0.2148], ["Ga", 0.6667, 0.8333, 0.2148], ["Ga", 0.5, 0.0, 0.2148], ["Ga", 0.6667, 0.3333, 0.2148], ["Ga", 0.8333, 0.6667, 0.2148], ["Ga", 0.8333, 0.1667, 0.2148], ["N", 0.1667, 0.6667, 0.228], ["N", 0.3333, 1.0, 0.228], ["N", 0.1667, 0.1667, 0.228], ["N", 0.3333, 0.5, 0.228], ["N", 0.5, 0.8333, 0.228], ["N", 0.5, 0.3333, 0.228], ["N", 0.6667, 0.6667, 0.228], ["N", 0.8333, 1.0, 0.228], ["N", 0.6667, 0.1667, 0.228], ["N", 0.8333, 0.5, 0.228], ["N", 0.0, 0.8333, 0.228], ["N", 1.0, 0.3333, 0.228], ["H", 0.3333, 1.0, 0.2491], ["H", 0.1667, 0.1667, 0.2491], ["H", 0.3333, 0.5, 0.2491], ["H", 0.5, 0.8333, 0.2491], ["H", 0.6667, 0.6667, 0.2491], ["H", 0.6667, 0.1667, 0.2491], ["H", 0.8333, 0.5, 0.2491], ["H", 0.0, 0.8333, 0.2491], ["H", 1.0, 0.3333, 0.2491], ["O", 0.8344, 0.9847, 0.8111], ["O", 0.524, 0.2975, 0.6566], ["O", 0.5337, 0.8665, 0.7835], ["O", 0.7665, 0.7348, 0.7937], ["Si", 0.1894, 0.5265, 0.8295], ["O", 0.2692, 0.3515, 0.6939], ["Si", 0.9685, 0.4873, 0.6442], ["N", 0.154, 0.3313, 0.9613], ["O", 0.2009, 0.1499, 0.931], ["O", 0.5674, 0.7612, 0.6129], ["Ge", 0.24, 0.809, 0.8102], ["O", 0.6328, 0.0814, 0.8203], ["N", 0.4787, 0.2902, 0.9103], ["N", 0.5875, 0.4925, 0.6158], ["Ge", 0.0023, 0.3318, 0.9491], ["Si", 0.2614, 0.6813, 0.6514], ["Si", 0.4907, 0.6176, 0.8458], ["O", 0.8526, 0.1246, 0.7672], ["Si", 0.7017, 0.0383, 0.9494], ["O", 0.5007, 0.0279, 0.6949], ["O", 0.4243, 0.6259, 0.9705], ["O", 0.9446, 0.6863, 0.9689], ["Ge", 0.9351, 0.5492, 0.7381], ["O", 0.758, 0.0766, 0.7179], ["N", 0.1178, 0.5788, 0.7337], ["Ge", 0.2286, 0.0271, 0.6969], ["O", 0.1865, 0.6335, 0.8052], ["Ge", 0.5446, 0.8984, 0.8203], ["O", 0.7148, 0.257, 0.9062], ["O", 0.4585, 0.0492, 0.6181], ["O", 0.906, 0.6076, 0.7062], ["N", 0.6487, 0.8721, 0.9597], ["Ge", 0.5712, 0.4004, 0.9376], ["O", 0.2869, 0.0452, 0.6627], ["O", 0.0966, 0.6333, 0.655], ["O", 0.0323, 0.8818, 0.9143], ["O", 0.8829, 0.6113, 0.8193], ["O", 0.1794, 0.7603, 0.9129], ["O", 0.3409, 0.6075, 0.8453], ["O", 0.2173, 0.9341, 0.9539], ["O", 0.9847, 0.966, 0.6186], ["Si", 0.3215, 0.9624, 0.638], ["Si", 0.9056, 0.3198, 0.8441], ["O", 0.0811, 0.1662, 0.7907], ["O", 0.1926, 0.3802, 0.7567], ["Si", 0.9697, 0.7434, 0.8404], ["N", 0.6085, 0.7851, 0.8334], ["O", 0.9733, 0.1349, 0.6653], ["O", 0.3634, 0.1268, 0.7199], ["O", 0.1167, 0.8446, 0.8243], ["Ge", 0.4498, 0.9276, 0.7623], ["O", 0.3604, 0.3192, 0.7839], ["Ge", 0.7603, 0.5757, 0.6379], ["O", 0.9579, 0.4617, 0.6119], ["O", 0.999, 0.7136, 0.8714], ["O", 0.4186, 0.9989, 0.913], ["N", 0.7094, 0.43, 0.961], ["Si", 0.8821, 0.5416, 0.9508], ["Si", 0.0126, 0.8442, 0.6302], ["O", 0.5088, 0.2387, 0.8186], ["O", 0.6417, 0.2908, 0.7056], ["O", 0.014, 0.2897, 0.7117], ["O", 0.4063, 0.8199, 0.7311], ["Si", 0.2153, 0.3213, 0.7866], ["Si", 0.8042, 0.6107, 0.7909], ["Ge", 0.5545, 0.6317, 0.6343], ["Ge", 0.5306, 0.1714, 0.9001], ["Ge", 0.0586, 0.3926, 0.7413], ["O", 0.7429, 0.0501, 0.9168], ["O", 0.9974, 0.9754, 0.9633], ["Ge", 0.0918, 0.2164, 0.6927], ["O", 0.3831, 0.8708, 0.8323], ["N", 0.8926, 0.6886, 0.6149], ["N", 0.7289, 0.1629, 0.6621], ["O", 0.3346, 0.2473, 0.6156], ["O", 0.1256, 0.8516, 0.7083], ["Ge", 0.7573, 0.1751, 0.747], ["O", 0.5126, 0.5095, 0.8264], ["O", 0.8788, 0.1652, 0.6171], ["N", 0.3027, 0.6198, 0.6821], ["O", 0.9212, 0.2523, 0.815], ["N", 0.053, 0.4652, 0.8498], ["Ge", 0.6798, 0.7387, 0.6901], ["Si", 0.1054, 0.987, 0.9403], ["Si", 0.3743, 0.5086, 0.6834], ["N", 0.405, 0.4787, 0.6502], ["O", 0.367, 0.809, 0.9525], ["O", 0.853, 0.1935, 0.8678], ["Si", 0.27, 0.3136, 0.9408], ["O", 0.907, 0.641, 0.764], ["Si", 0.8934, 0.2044, 0.6491], ["N", 0.5664, 0.1097, 0.7498], ["O", 0.2941, 0.8977, 0.7776], ["N", 0.881, 0.3666, 0.748], ["O", 0.5213, 0.5854, 0.8766], ["Si", 0.8215, 0.1998, 0.9001], ["O", 0.4083, 0.355, 0.9625], ["O", 0.904, 0.5937, 0.9187], ["O", 0.1037, 0.0741, 0.7035], ["O", 0.584, 0.0736, 0.9613], ["O", 0.5167, 0.5957, 0.7026], ["O", 0.6616, 0.4649, 0.7844], ["N", 0.7008, 0.6784, 0.6571], ["Si", 0.9228, 0.1336, 0.7971], ["O", 0.987, 0.8117, 0.6637], ["Si", 0.3023, 0.8795, 0.9319], ["N", 0.1746, 0.8808, 0.6185], ["Si", 0.026, 0.7362, 0.9042], ["O", 0.3251, 0.4272, 0.9158], ["Ge", 0.6566, 0.0254, 0.6883], ["O", 0.523, 0.1299, 0.865], ["O", 0.8514, 0.1635, 0.9642], ["O", 0.5964, 0.5676, 0.9283], ["Si", 0.9626, 0.7694, 0.6964], ["Si", 0.6074, 0.1973, 0.8369], ["O", 0.7627, 0.3312, 0.8402], ["N", 0.9823, 0.472, 0.9615], ["O", 0.8743, 0.8172, 0.8431], ["O", 0.2177, 0.4197, 0.8105], ["Ge", 0.2713, 0.6815, 0.7148], ["Ge", 0.6751, 0.295, 0.6692], ["O", 0.6343, 0.8634, 0.6792], ["Si", 0.4762, 0.5663, 0.9086], ["N", 0.8068, 0.4589, 0.6547], ["Ge", 0.5094, 0.3828, 0.8047], ["O", 0.9962, 0.3683, 0.6568], ["O", 0.8381, 0.7995, 0.7077], ["Si", 0.516, 0.143, 0.7182], ["O", 0.9736, 0.3004, 0.9141], ["O", 0.2874, 0.6305, 0.6219], ["Si", 0.7709, 0.8268, 0.8207], ["O", 0.4692, 0.7058, 0.917], ["Si", 0.484, 0.7558, 0.9487], ["Si", 0.451, 0.3584, 0.6362], ["O", 0.3492, 0.8484, 0.6545]]}, "structure_after_r2scan": {"lattice_angstrom": [[9.567, 5.524, 0.0], [-9.567, 5.524, 0.0], [0.0, 0.0, 48.367]], "sites_fractional": [["Ga", 0.9993, 0.5005, 0.5782], ["Ga", 0.1648, 0.8354, 0.5811], ["Ga", 0.9913, 0.9907, 0.5823], ["Ga", 0.168, 0.3321, 0.5751], ["Ga", 0.3338, 0.6651, 0.5854], ["Ga", 0.3277, 0.1654, 0.5809], ["Ga", 0.5132, 0.4959, 0.5787], ["Ga", 0.6545, 0.825, 0.5798], ["Ga", 0.4891, 0.0022, 0.5832], ["Ga", 0.6688, 0.3336, 0.5736], ["Ga", 0.8392, 0.6692, 0.5783], ["Ga", 0.8357, 0.1646, 0.5816], ["N", 0.1689, 0.667, 0.5681], ["N", 0.3296, 0.003, 0.5666], ["N", 0.1584, 0.1605, 0.5673], ["N", 0.3404, 0.5004, 0.5692], ["N", 0.4909, 0.8364, 0.5682], ["N", 0.4974, 0.3252, 0.5651], ["N", 0.6695, 0.6672, 0.5658], ["N", 0.8259, 0.9929, 0.5679], ["N", 0.6657, 0.163, 0.5689], ["N", 0.8322, 0.4996, 0.5644], ["N", 0.0021, 0.8352, 0.5653], ["N", 0.0006, 0.3308, 0.5662], ["Ga", 0.1682, 0.6682, 0.5274], ["Ga", 0.3327, 0.0001, 0.5268], ["Ga", 0.1649, 0.1637, 0.5264], ["Ga", 0.3354, 0.5025, 0.5269], ["Ga", 0.4978, 0.8339, 0.5275], ["Ga", 0.4982, 0.3318, 0.5252], ["Ga", 0.6681, 0.6678, 0.526], ["Ga", 0.8327, 0.9982, 0.5273], ["Ga", 0.6659, 0.1635, 0.5267], ["Ga", 0.8341, 0.5016, 0.5248], ["Ga", 0.0012, 0.8343, 0.5261], ["Ga", 0.999, 0.3326, 0.5258], ["N", 0.0, 0.5, 0.5132], ["N", 0.1667, 0.8333, 0.5132], ["N", 0.0, 0.0, 0.5132], ["N", 0.1667, 0.3333, 0.5132], ["N", 0.3333, 0.6667, 0.5132], ["N", 0.3333, 0.1667, 0.5132], ["N", 0.5, 0.5, 0.5132], ["N", 0.6667, 0.8333, 0.5132], ["N", 0.5, 0.0, 0.5132], ["N", 0.6667, 0.3333, 0.5132], ["N", 0.8333, 0.6667, 0.5132], ["N", 0.8333, 0.1667, 0.5132], ["Ga", 0.0, 0.5, 0.4727], ["Ga", 0.1667, 0.8333, 0.4727], ["Ga", 0.0, 0.0, 0.4727], ["Ga", 0.1667, 0.3333, 0.4727], ["Ga", 0.3333, 0.6667, 0.4727], ["Ga", 0.3333, 0.1667, 0.4727], ["Ga", 0.5, 0.5, 0.4727], ["Ga", 0.6667, 0.8333, 0.4727], ["Ga", 0.5, 0.0, 0.4727], ["Ga", 0.6667, 0.3333, 0.4727], ["Ga", 0.8333, 0.6667, 0.4727], ["Ga", 0.8333, 0.1667, 0.4727], ["N", 0.1667, 0.6667, 0.4595], ["N", 0.3333, 1.0, 0.4595], ["N", 0.1667, 0.1667, 0.4595], ["N", 0.3333, 0.5, 0.4595], ["N", 0.5, 0.8333, 0.4595], ["N", 0.5, 0.3333, 0.4595], ["N", 0.6667, 0.6667, 0.4595], ["N", 0.8333, 1.0, 0.4595], ["N", 0.6667, 0.1667, 0.4595], ["N", 0.8333, 0.5, 0.4595], ["N", 0.0, 0.8333, 0.4595], ["N", 1.0, 0.3333, 0.4595], ["Ga", 0.1667, 0.6667, 0.419], ["Ga", 0.3333, 1.0, 0.419], ["Ga", 0.1667, 0.1667, 0.419], ["Ga", 0.3333, 0.5, 0.419], ["Ga", 0.5, 0.8333, 0.419], ["Ga", 0.5, 0.3333, 0.419], ["Ga", 0.6667, 0.6667, 0.419], ["Ga", 0.8333, 1.0, 0.419], ["Ga", 0.6667, 0.1667, 0.419], ["Ga", 0.8333, 0.5, 0.419], ["Ga", 0.0, 0.8333, 0.419], ["Ga", 1.0, 0.3333, 0.419], ["N", 0.0, 0.5, 0.4058], ["N", 0.1667, 0.8333, 0.4058], ["N", 0.0, 0.0, 0.4058], ["N", 0.1667, 0.3333, 0.4058], ["N", 0.3333, 0.6667, 0.4058], ["N", 0.3333, 0.1667, 0.4058], ["N", 0.5, 0.5, 0.4058], ["N", 0.6667, 0.8333, 0.4058], ["N", 0.5, 0.0, 0.4058], ["N", 0.6667, 0.3333, 0.4058], ["N", 0.8333, 0.6667, 0.4058], ["N", 0.8333, 0.1667, 0.4058], ["Ga", 0.0, 0.5, 0.3653], ["Ga", 0.1667, 0.8333, 0.3653], ["Ga", 0.0, 0.0, 0.3653], ["Ga", 0.1667, 0.3333, 0.3653], ["Ga", 0.3333, 0.6667, 0.3653], ["Ga", 0.3333, 0.1667, 0.3653], ["Ga", 0.5, 0.5, 0.3653], ["Ga", 0.6667, 0.8333, 0.3653], ["Ga", 0.5, 0.0, 0.3653], ["Ga", 0.6667, 0.3333, 0.3653], ["Ga", 0.8333, 0.6667, 0.3653], ["Ga", 0.8333, 0.1667, 0.3653], ["N", 0.1667, 0.6667, 0.3521], ["N", 0.3333, 1.0, 0.3521], ["N", 0.1667, 0.1667, 0.3521], ["N", 0.3333, 0.5, 0.3521], ["N", 0.5, 0.8333, 0.3521], ["N", 0.5, 0.3333, 0.3521], ["N", 0.6667, 0.6667, 0.3521], ["N", 0.8333, 1.0, 0.3521], ["N", 0.6667, 0.1667, 0.3521], ["N", 0.8333, 0.5, 0.3521], ["N", 0.0, 0.8333, 0.3521], ["N", 1.0, 0.3333, 0.3521], ["H", 0.3333, 1.0, 0.331], ["H", 0.1667, 0.1667, 0.331], ["H", 0.3333, 0.5, 0.331], ["H", 0.5, 0.8333, 0.331], ["H", 0.6667, 0.6667, 0.331], ["H", 0.6667, 0.1667, 0.331], ["H", 0.8333, 0.5, 0.331], ["H", 0.0, 0.8333, 0.331], ["H", 1.0, 0.3333, 0.331], ["Ga", 0.9996, 0.4973, 1.0], ["Ga", 0.1686, 0.8387, 0.9983], ["Ga", 0.9993, 0.9968, 0.0006], ["Ga", 0.1628, 0.3283, 1.0], ["Ga", 0.3385, 0.6611, 0.0016], ["Ga", 0.3398, 0.1833, 0.9988], ["Ga", 0.4926, 0.5091, 0.0003], ["Ga", 0.6669, 0.8361, 0.9982], ["Ga", 0.5091, 0.007, 0.9978], ["Ga", 0.6721, 0.3429, 0.9987], ["Ga", 0.8422, 0.6675, 0.0006], ["Ga", 0.8331, 0.1674, 0.0033], ["N", 0.1712, 0.6706, 0.0107], ["N", 0.3389, 0.009, 0.0096], ["N", 0.1673, 0.1639, 0.0131], ["N", 0.3236, 0.4901, 0.0162], ["N", 0.4996, 0.8366, 0.0134], ["N", 0.5052, 0.3443, 0.0128], ["N", 0.6705, 0.6697, 0.0113], ["N", 0.8334, 0.9983, 0.0136], ["N", 0.6683, 0.1738, 0.0136], ["N", 0.8369, 0.5002, 0.015], ["N", 0.0064, 0.835, 0.0144], ["N", 0.001, 0.3325, 0.0144], ["Ga", 0.1669, 0.6673, 0.0527], ["Ga", 0.3347, 0.0017, 0.0522], ["Ga", 0.167, 0.1666, 0.0533], ["Ga", 0.3319, 0.4981, 0.0551], ["Ga", 0.5005, 0.8347, 0.0533], ["Ga", 0.5014, 0.3351, 0.0532], ["Ga", 0.6675, 0.6674, 0.0528], ["Ga", 0.8331, 0.9989, 0.0537], ["Ga", 0.6664, 0.1682, 0.0536], ["Ga", 0.8332, 0.4992, 0.054], ["Ga", 0.0011, 0.8334, 0.054], ["Ga", 0.0009, 0.3338, 0.0541], ["N", 0.0, 0.5, 0.0669], ["N", 0.1667, 0.8333, 0.0669], ["N", 0.0, 0.0, 0.0669], ["N", 0.1667, 0.3333, 0.0669], ["N", 0.3333, 0.6667, 0.0669], ["N", 0.3333, 0.1667, 0.0669], ["N", 0.5, 0.5, 0.0669], ["N", 0.6667, 0.8333, 0.0669], ["N", 0.5, 0.0, 0.0669], ["N", 0.6667, 0.3333, 0.0669], ["N", 0.8333, 0.6667, 0.0669], ["N", 0.8333, 0.1667, 0.0669], ["Ga", 0.0, 0.5, 0.1074], ["Ga", 0.1667, 0.8333, 0.1074], ["Ga", 0.0, 0.0, 0.1074], ["Ga", 0.1667, 0.3333, 0.1074], ["Ga", 0.3333, 0.6667, 0.1074], ["Ga", 0.3333, 0.1667, 0.1074], ["Ga", 0.5, 0.5, 0.1074], ["Ga", 0.6667, 0.8333, 0.1074], ["Ga", 0.5, 0.0, 0.1074], ["Ga", 0.6667, 0.3333, 0.1074], ["Ga", 0.8333, 0.6667, 0.1074], ["Ga", 0.8333, 0.1667, 0.1074], ["N", 0.1667, 0.6667, 0.1206], ["N", 0.3333, 1.0, 0.1206], ["N", 0.1667, 0.1667, 0.1206], ["N", 0.3333, 0.5, 0.1206], ["N", 0.5, 0.8333, 0.1206], ["N", 0.5, 0.3333, 0.1206], ["N", 0.6667, 0.6667, 0.1206], ["N", 0.8333, 1.0, 0.1206], ["N", 0.6667, 0.1667, 0.1206], ["N", 0.8333, 0.5, 0.1206], ["N", 0.0, 0.8333, 0.1206], ["N", 1.0, 0.3333, 0.1206], ["Ga", 0.1667, 0.6667, 0.1611], ["Ga", 0.3333, 1.0, 0.1611], ["Ga", 0.1667, 0.1667, 0.1611], ["Ga", 0.3333, 0.5, 0.1611], ["Ga", 0.5, 0.8333, 0.1611], ["Ga", 0.5, 0.3333, 0.1611], ["Ga", 0.6667, 0.6667, 0.1611], ["Ga", 0.8333, 1.0, 0.1611], ["Ga", 0.6667, 0.1667, 0.1611], ["Ga", 0.8333, 0.5, 0.1611], ["Ga", 0.0, 0.8333, 0.1611], ["Ga", 1.0, 0.3333, 0.1611], ["N", 0.0, 0.5, 0.1743], ["N", 0.1667, 0.8333, 0.1743], ["N", 0.0, 0.0, 0.1743], ["N", 0.1667, 0.3333, 0.1743], ["N", 0.3333, 0.6667, 0.1743], ["N", 0.3333, 0.1667, 0.1743], ["N", 0.5, 0.5, 0.1743], ["N", 0.6667, 0.8333, 0.1743], ["N", 0.5, 0.0, 0.1743], ["N", 0.6667, 0.3333, 0.1743], ["N", 0.8333, 0.6667, 0.1743], ["N", 0.8333, 0.1667, 0.1743], ["Ga", 0.0, 0.5, 0.2148], ["Ga", 0.1667, 0.8333, 0.2148], ["Ga", 0.0, 0.0, 0.2148], ["Ga", 0.1667, 0.3333, 0.2148], ["Ga", 0.3333, 0.6667, 0.2148], ["Ga", 0.3333, 0.1667, 0.2148], ["Ga", 0.5, 0.5, 0.2148], ["Ga", 0.6667, 0.8333, 0.2148], ["Ga", 0.5, 0.0, 0.2148], ["Ga", 0.6667, 0.3333, 0.2148], ["Ga", 0.8333, 0.6667, 0.2148], ["Ga", 0.8333, 0.1667, 0.2148], ["N", 0.1667, 0.6667, 0.228], ["N", 0.3333, 1.0, 0.228], ["N", 0.1667, 0.1667, 0.228], ["N", 0.3333, 0.5, 0.228], ["N", 0.5, 0.8333, 0.228], ["N", 0.5, 0.3333, 0.228], ["N", 0.6667, 0.6667, 0.228], ["N", 0.8333, 1.0, 0.228], ["N", 0.6667, 0.1667, 0.228], ["N", 0.8333, 0.5, 0.228], ["N", 0.0, 0.8333, 0.228], ["N", 1.0, 0.3333, 0.228], ["H", 0.3333, 1.0, 0.2491], ["H", 0.1667, 0.1667, 0.2491], ["H", 0.3333, 0.5, 0.2491], ["H", 0.5, 0.8333, 0.2491], ["H", 0.6667, 0.6667, 0.2491], ["H", 0.6667, 0.1667, 0.2491], ["H", 0.8333, 0.5, 0.2491], ["H", 0.0, 0.8333, 0.2491], ["H", 1.0, 0.3333, 0.2491], ["O", 0.8114, 0.9463, 0.8126], ["O", 0.5058, 0.2799, 0.6576], ["O", 0.5067, 0.8269, 0.7835], ["O", 0.7385, 0.694, 0.7945], ["Si", 0.1628, 0.4856, 0.8301], ["O", 0.2484, 0.327, 0.6937], ["Si", 0.9474, 0.4658, 0.6444], ["N", 0.1364, 0.3027, 0.9612], ["O", 0.1668, 0.1088, 0.9285], ["O", 0.5477, 0.7387, 0.6121], ["Ge", 0.2136, 0.7663, 0.8099], ["O", 0.6054, 0.0386, 0.8204], ["N", 0.4527, 0.246, 0.9106], ["N", 0.5729, 0.4769, 0.6164], ["Ge", 0.9902, 0.3145, 0.9485], ["Si", 0.2418, 0.6575, 0.6517], ["Si", 0.4646, 0.5758, 0.8465], ["O", 0.8165, 0.0798, 0.7682], ["Si", 0.6896, 0.0197, 0.9495], ["O", 0.4775, 0.0029, 0.696], ["O", 0.4267, 0.6063, 0.9722], ["O", 0.914, 0.6611, 0.967], ["Ge", 0.9112, 0.5164, 0.7385], ["O", 0.7326, 0.0446, 0.7186], ["N", 0.0942, 0.5477, 0.7345], ["Ge", 0.2097, 0.0005, 0.6976], ["O", 0.1655, 0.5921, 0.8048], ["Ge", 0.5167, 0.8554, 0.8204], ["O", 0.6929, 0.2254, 0.9054], ["O", 0.4467, 0.0274, 0.6194], ["O", 0.8855, 0.5807, 0.7066], ["N", 0.6399, 0.8547, 0.96], ["Ge", 0.5518, 0.3558, 0.9371], ["O", 0.2724, 0.023, 0.6638], ["O", 0.0771, 0.6116, 0.6549], ["O", 0.0081, 0.8403, 0.9151], ["O", 0.8544, 0.5685, 0.8197], ["O", 0.1588, 0.7233, 0.9139], ["O", 0.3143, 0.5639, 0.8463], ["O", 0.2003, 0.9022, 0.954], ["O", 0.9738, 0.9515, 0.6192], ["Si", 0.3082, 0.9419, 0.639], ["Si", 0.8807, 0.2848, 0.8436], ["O", 0.0516, 0.1266, 0.7898], ["O", 0.1699, 0.3511, 0.7583], ["Si", 0.9445, 0.7019, 0.8404], ["N", 0.5817, 0.7436, 0.834], ["O", 0.9504, 0.1119, 0.6655], ["O", 0.3402, 0.0988, 0.7215], ["O", 0.0893, 0.8016, 0.8236], ["Ge", 0.4274, 0.8965, 0.7631], ["O", 0.3324, 0.2797, 0.7847], ["Ge", 0.7441, 0.5588, 0.6384], ["O", 0.9349, 0.4409, 0.6121], ["O", 0.9823, 0.679, 0.8713], ["O", 0.4032, 0.9592, 0.9136], ["N", 0.692, 0.3942, 0.9606], ["Si", 0.8616, 0.5144, 0.9505], ["Si", 0.9995, 0.828, 0.6309], ["O", 0.4786, 0.1955, 0.8192], ["O", 0.618, 0.2663, 0.7069], ["O", 0.9916, 0.2547, 0.7131], ["O", 0.383, 0.7908, 0.7314], ["Si", 0.1872, 0.2816, 0.7873], ["Si", 0.7755, 0.5696, 0.7915], ["Ge", 0.5366, 0.6141, 0.6349], ["Ge", 0.5079, 0.1314, 0.8996], ["Ge", 0.0372, 0.3621, 0.742], ["O", 0.7307, 0.027, 0.9171], ["O", 0.9853, 0.9492, 0.9643], ["Ge", 0.0718, 0.19, 0.6926], ["O", 0.3552, 0.8278, 0.8325], ["N", 0.8783, 0.6736, 0.6158], ["N", 0.7081, 0.142, 0.6638], ["O", 0.3222, 0.228, 0.616], ["O", 0.1052, 0.8244, 0.709], ["Ge", 0.7337, 0.1434, 0.7478], ["O", 0.4879, 0.4661, 0.8279], ["O", 0.854, 0.1454, 0.6179], ["N", 0.2799, 0.5939, 0.6823], ["O", 0.8946, 0.2146, 0.8147], ["N", 0.0254, 0.4307, 0.8498], ["Ge", 0.6591, 0.7146, 0.6908], ["Si", 0.0827, 0.9496, 0.9402], ["Si", 0.3532, 0.4851, 0.6835], ["N", 0.3874, 0.4589, 0.6502], ["O", 0.3522, 0.7744, 0.9532], ["O", 0.8334, 0.1604, 0.8677], ["Si", 0.2431, 0.2678, 0.9408], ["O", 0.8776, 0.6036, 0.7644], ["Si", 0.87, 0.1822, 0.6499], ["N", 0.5432, 0.0795, 0.7509], ["O", 0.2688, 0.8603, 0.778], ["N", 0.859, 0.334, 0.7487], ["O", 0.4977, 0.5459, 0.8776], ["Si", 0.8046, 0.174, 0.8996], ["O", 0.3686, 0.2819, 0.9632], ["O", 0.8824, 0.5562, 0.9179], ["O", 0.0833, 0.0469, 0.7029], ["O", 0.5702, 0.0523, 0.9613], ["O", 0.4961, 0.5695, 0.7026], ["O", 0.6336, 0.4233, 0.7851], ["N", 0.6839, 0.6619, 0.6573], ["Si", 0.8938, 0.0929, 0.7974], ["O", 0.9696, 0.7905, 0.6644], ["Si", 0.2839, 0.8427, 0.9324], ["N", 0.1616, 0.8641, 0.6193], ["Si", 0.0063, 0.6985, 0.904], ["O", 0.306, 0.3889, 0.9172], ["Ge", 0.6324, 0.9994, 0.689], ["O", 0.4974, 0.0848, 0.865], ["O", 0.8376, 0.1487, 0.9642], ["O", 0.5703, 0.5224, 0.9302], ["Si", 0.9424, 0.7429, 0.697], ["Si", 0.5797, 0.1543, 0.8367], ["O", 0.7337, 0.2896, 0.8401], ["N", 0.9716, 0.4557, 0.9617], ["O", 0.8472, 0.7735, 0.8438], ["O", 0.1882, 0.3729, 0.8125], ["Ge", 0.2457, 0.6553, 0.7151], ["Ge", 0.6552, 0.275, 0.6706], ["O", 0.609, 0.8363, 0.68], ["Si", 0.4556, 0.5273, 0.9097], ["N", 0.7871, 0.439, 0.6554], ["Ge", 0.4812, 0.3408, 0.8053], ["O", 0.9734, 0.3466, 0.6574], ["O", 0.8173, 0.7718, 0.7084], ["Si", 0.4939, 0.1167, 0.7196], ["O", 0.9551, 0.2804, 0.9138], ["O", 0.2692, 0.61, 0.6218], ["Si", 0.7451, 0.7868, 0.8215], ["O", 0.4563, 0.6706, 0.9183], ["Si", 0.4778, 0.7309, 0.9491], ["Si", 0.4361, 0.3412, 0.6365], ["O", 0.3307, 0.8245, 0.6554]]}, "definitions": "The barrier for holes is the channel's valence edge less the insulator's, and that for electrons is the insulator's conduction edge less the channel's. By our own rule, the glass's valence edge passes over one filled level for every 20 anions, which in oxides usually puts it 0.2 to 0.7 eV under the highest, and with nitrogen can put it further. Its conduction edge passes over up to as many empty levels that are spread over fewer than ten atoms.", "notes_on_the_results": {"why_null": "Most of this design's stacks have no gap, so charge can cross their interfaces and pin the line-up. The mean barriers are left null, as are those of each stack with no gap."}, "run_times": ["r²SCAN and HSE06 on the channel's crystal (4 atoms): 11 s on 16 vCPUs (Intel Xeon).", "melt, quench and vibrations of the glass with PET-MAD, 6 runs (118 atoms): 2,638 to 5,033 s each on 4 vCPUs (AMD EPYC).", "r²SCAN relaxation of the glass in the DFT code, 6 runs (118 atoms): 192 to 680 s each on 16 vCPUs (AMD EPYC, Intel Xeon).", "levels of the glass in the DFT code, once with HSE06 and twice with dielectric-dependent PBE0, 6 runs (118 atoms): 280 to 522 s each on 16 vCPUs (AMD EPYC, Intel Xeon).", "melt and quench of the insulator on the channel with PET-MAD, 10 runs (303 atoms): 642 to 4,480 s each on 16 vCPUs (AMD EPYC, Intel Xeon).", "r²SCAN relaxation of the stack in the DFT code, 10 runs (393 atoms): 382 to 1,134 s each on 16 vCPUs (AMD EPYC, Intel Xeon)."]}